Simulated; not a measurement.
{"formula": "Hf4NiIr3", "space_group": "I4/mmm", "property": "electric field gradients and quadrupole couplings", "method": {"name": "r²SCAN", "program": "our DFT code", "known_error": "These runs use our DFT code's usual PAW data, as the ground state did."}, "notes": ["The gradients are for atoms at rest. Vzz is the tensor's principal value of largest size. A coupling is the size of eQVzz/h, for the isotope's tabulated quadrupole moment Q (Stone, IAEA, INDC(NDS)-0833, 2021). A site's number counts its element's sites in the structure's order.", "Spin–orbit coupling is left out, which can move the gradients at and beside Hf and Ir. In our tests it moved some heavy elements' by next to nothing, and Bi's in Bi₂Se₃ by over half.", "The gradients are those of the magnetic state, whose order, uneven filling of the orbitals or slight distortion can give a site a gradient or an asymmetry that the structure's symmetry forbids. Where it makes a site's atoms differ, the largest is given. An NQR line leaves out the hyperfine field of that order, which would split it."], "caution": "Some of these results are doubtful; see the notes after them.", "structure": {"cell": {"a": 4.582, "c": 13.123}, "sites": [["Hf", "8g", 0, 0.5, 0.1229], ["Ni", "2a", 0, 0, 0], ["Ir", "2b", 0, 0, 0.5], ["Ir", "4e", 0, 0, 0.234]], "relaxed_in": "r²SCAN", "starting_structure": "a calculated one from the Alexandria database"}, "values": {"sites": {"Hf": {"Vzz_1e21_V_per_m2": -7.4, "asymmetry": 0.27, "isotope": "177Hf", "quadrupole_coupling_size_MHz": 603, "highest_NQR_line_MHz": 128}, "Ni": {"Vzz_1e21_V_per_m2": -0.2, "asymmetry": 0.0, "isotope": "61Ni", "quadrupole_coupling_size_MHz": 0.799, "highest_NQR_line_MHz": 0.4}, "Ir1": {"Vzz_1e21_V_per_m2": 12.5, "asymmetry": 0.0, "Vzz_axis": "along c", "isotope": "191Ir", "quadrupole_coupling_size_MHz": 246, "highest_NQR_line_MHz": 123}, "Ir2": {"Vzz_1e21_V_per_m2": -8.42, "asymmetry": 0.0, "Vzz_axis": "along c", "isotope": "191Ir", "quadrupole_coupling_size_MHz": 166, "highest_NQR_line_MHz": 83.1}}}, "ground_state": {"method": "r²SCAN", "program": "our DFT code", "energy_above_hull_meV_per_atom": 75, "magnetic_order": "ferromagnetic", "kind_of_order_is_decided_in_this_method": false}, "notes_on_the_results": {"notes": ["By Löwdin's projections in our DFT code, Ir1's d orbitals hold 7.97 electrons, and dxy + dx²−y² − (dxz + dyz)/2 − dz² is −0.06, with z along the axis of Vzz; Ir2's d orbitals hold 8.00 electrons, and dxy + dx²−y² − (dxz + dyz)/2 − dz² is −0.02, with z along the axis of Vzz. These counts move charge from anions to cations, so they compare only between sites with like neighbours, and to about 0.03 electron. A positive imbalance makes Vzz more positive, but uneven p orbitals, which aren't counted, often outweigh it.", "The gradient at Ir1 and Ir2 is less sure than the known error says.", "The gradient at Ni is less sure than the known error says. In our repeats of gradients over 0.3 × 10²¹ V/m² that passed our other checks, our DFT code's and VASP's sizes differed by over a quarter at 17 of 48 sites of Ni, against 4% of the sites of most other elements.", "At Hf and Ni, a coarser mesh of k-points may change the gradient by up to a quarter, or by 0.04 × 10²¹ V/m² where it is small.", "The remaining notes are on the crystal's structure and ground state.", "The magnetic order is undecided, since the lowest states are too close to rank with confidence. DFT often gives a metal weak moments that the real one lacks, so this one's may not be real."]}, "run_times": {"this_property": ["Our DFT code, r²SCAN single point with electric field gradients (8 atoms, 3,087 k-points, spin-polarised): 59 s on 16 vCPUs (Intel Xeon).", "Our DFT code, r²SCAN single point with electric field gradients on a coarser k-mesh as a check (8 atoms, 1,600 k-points, spin-polarised): 1.7 min on 16 vCPUs (Intel Xeon).", "Our DFT code, r²SCAN single point (8 atoms, 800 k-points, spin-polarised): 2.8 min on 4 vCPUs (Intel Xeon).", "Together these used 54 vCPU-minutes."]}}